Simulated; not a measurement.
{"formula": "C16H18CuO10", "space_group": "P-1", "property": "orbital make-up of the electronic states", "method": {"name": "r²SCAN+rVV10, with Löwdin's projections of the states", "program": "our DFT code", "known_error": "In our tests on 61 crystals, our DFT code and VASP agreed within 0.05 eV on a centre and 1 point on a share nine times in ten, but another choice of orbitals often changes a share by 10 to 60% of itself, and typically moves a centre by 0.1 eV, or by 0.3 for an early metal's d and 0.7 for a metal's p."}, "notes": ["Our DFT code projects the states on free atoms' orbitals, made orthogonal by Löwdin's method, and our own script averages over energy, so counts and shares are approximate.", "A shell's centre is the mean energy of the middle 80% of its filled states, over all its element's atoms, and its marks are the means around their 10% and 90% points. Its count includes its share of the bonds, so a formally empty shell has one too.", "What a shell has below the lowest energy that is counted, as in the 2s bands of N, O and F, is left out, so its count can be short.", "Energies are from the valence-band top, and states are counted down to −12 eV. A shell may have gaps between its marks, so its centre is a mean and needn't be a level. Weight in a distant band can pull a mark far out, and the centre too.", "The shares of the highest filled and the lowest empty state are means over any states that are degenerate with them. Those within 0.3 eV can differ, since a flatter band nearby can outweigh that state.", "The rest of the states lies in shells that aren't named, such as most elements' outer s, or in no orbital, as between the atoms. Most metals' empty p shells aren't projected on, so their neighbours' counts and shares take in part of that weight.", "The remaining notes are on the crystal's structure and ground state.", "r²SCAN binds monovalent Cu in oxides too weakly against divalent Cu and the metal, by about 0.1 eV for each Cu atom in our test against measurement. So it makes Cu₂O unstable against CuO and Cu, though the real one is stable.", "Without a U, the gap in r²SCAN+rVV10 of a compound with moments on an open d shell can be several times too narrow.", "r²SCAN+rVV10 can choose the wrong magnetic order, or give one to a crystal that really has none."], "caution": "The crystal's structure or ground state is in some doubt; see the notes after the results.", "structure": {"cell": {"a": 6.994, "b": 7.291, "c": 9.723, "alpha": 69.09, "beta": 83.21, "gamma": 61.45}, "sites": [["Cu", "1a", 0, 0, 0], ["H", "2i", 0.1902, 0.4924, 0.4393], ["H", "2i", 0.2146, 0.189, 0.1284], ["H", "2i", 0.228, 0.1521, 0.6459], ["H", "2i", 0.2667, 0.8433, 0.3341], ["H", "2i", 0.2765, 0.7852, 0.7365], ["H", "2i", 0.27, 0.4061, 0.9297], ["H", "2i", 0.3051, 0.0935, 0.9098], ["H", "2i", 0.3405, 0.4067, 0.7691], ["H", "2i", 0.4094, 0.8468, 0.0258], ["C", "2i", 0.1576, 0.572, 0.1469], ["C", "2i", 0.2007, 0.3609, 0.2715], ["C", "2i", 0.2051, 0.3511, 0.4171], ["C", "2i", 0.224, 0.1772, 0.2416], ["C", "2i", 0.2285, 0.1603, 0.5322], ["C", "2i", 0.2504, 0.9859, 0.3558], ["C", "2i", 0.2516, 0.9778, 0.5019], ["C", "2i", 0.2785, 0.7777, 0.6245], ["O", "2i", 0.1088, 0.7425, 0.1814], ["O", "2i", 0.1601, 0.5824, 0.0157], ["O", "2i", 0.2914, 0.9544, 0.9472], ["O", "2i", 0.3033, 0.6089, 0.6079], ["O", "2i", 0.3527, 0.3063, 0.8719]], "relaxed_in": "r²SCAN+rVV10", "starting_structure": "a measured one from the Crystallography Open Database"}, "values": {"filled_shells": {"Cu 3d": {"electrons_per_atom": 9.2, "centre_eV": -1.84, "lower_mark_eV": -4.4, "upper_mark_eV": -0.5}, "H 1s": {"electrons_per_atom": 0.6, "centre_eV": -6.45, "lower_mark_eV": -9.6, "upper_mark_eV": -2.6}, "C 2p": {"electrons_per_atom": 2.7, "centre_eV": -5.05, "lower_mark_eV": -9.9, "upper_mark_eV": -1.2}, "O 2p": {"electrons_per_atom": 4.8, "centre_eV": -4.07, "lower_mark_eV": -8.0, "upper_mark_eV": -1.0}}, "shares_within_0.3_eV_of_the_valence_band_top_percent": {"O 2p": 49, "Cu 3d": 44, "C 2p": 3, "the rest": 4}, "shares_within_0.3_eV_of_the_conduction_band_bottom_percent": {"Cu 3d": 63, "O 2p": 29, "C 2p": 2, "the rest": 5}, "shares_of_the_highest_filled_state_percent": {"O 2p": 58, "Cu 3d": 34, "C 2p": 3, "the rest": 4}, "shares_of_the_lowest_empty_state_percent": {"Cu 3d": 63, "O 2p": 28, "C 2p": 3, "H 1s": 1, "the rest": 6}, "other_spins_edge_below_the_valence_band_top_eV": 0.27, "other_spins_edge_above_the_conduction_band_bottom_eV": 0.35, "top_and_bottom_have_opposite_spins": true}, "ground_state": {"method": "r²SCAN+rVV10", "program": "our DFT code", "energy_above_hull_meV_per_atom": 171, "magnetic_order": "ferromagnetic", "kind_of_order_is_decided_in_this_method": false}, "notes_on_the_results": {"notes": ["The remaining notes are on the crystal's structure and ground state.", "Its volume ends 8% smaller than in the measured structure from which it began. The calculation leaves out thermal and zero-point expansion.", "The magnetic order is undecided, since the lowest states are too close to rank with confidence."]}, "run_times": {"this_property": ["Our DFT code, r²SCAN+rVV10 single point with density of states (45 atoms, 48 k-points, 486-point k-mesh for the density of states, spin-polarised): 2.3 min on 16 vCPUs (AMD EPYC)."]}}